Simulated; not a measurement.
{"formula": "Sc5Pt2Au2", "space_group": "Cmce", "property": "electric field gradients and quadrupole couplings", "method": {"name": "r²SCAN", "program": "dft", "known_error": "These runs use the DFT code's usual PAW data, as the ground state did."}, "notes": ["The gradients are for atoms at rest. Vzz is the tensor's principal value of largest size. A coupling is the size of eQVzz/h, for the isotope's tabulated quadrupole moment Q (Stone, IAEA, INDC(NDS)-0833, 2021). A site's number counts its element's sites in the structure's order.", "Spin–orbit coupling is left out, which can move the gradients at and beside Pt and Au. In our tests it moved some heavy elements' by next to nothing, and Bi's in Bi₂Se₃ by over half.", "We haven't compared a gradient at Pt with measurement, so the known error doesn't cover it.", "The gradients are those of the magnetic state, whose order, uneven filling of the orbitals or slight distortion can give a site a gradient or an asymmetry that the structure's symmetry forbids. Where it makes a site's atoms differ, the largest is given. An NQR line leaves out the hyperfine field of that order, which would split it."], "caution": "Some of these results are doubtful; see the notes after them.", "structure": {"cell": {"a": 15.085, "b": 6.875, "c": 6.98}, "sites": [["Sc", "4a", 0, 0, 0], ["Sc", "16g", 0.1354, 0.1748, 0.3274], ["Pt", "8f", 0, 0.1351, 0.6379], ["Au", "8d", 0.2122, 0, 0]], "relaxed_in": "r²SCAN", "starting_structure": "a calculated one from the Alexandria database"}, "values": {"sites": {"Sc1": {"Vzz_1e21_V_per_m2": 2.15, "asymmetry": 0.17, "isotope": "45Sc", "quadrupole_coupling_size_MHz": 11.5, "highest_NQR_line_MHz": 2.45}, "Sc2": {"Vzz_1e21_V_per_m2": 2.19, "asymmetry": 0.66, "isotope": "45Sc", "quadrupole_coupling_size_MHz": 11.6, "highest_NQR_line_MHz": 2.38}, "Pt": {"Vzz_1e21_V_per_m2": 29.8, "asymmetry": 0.35}, "Au": {"Vzz_1e21_V_per_m2": -18.4, "asymmetry": 0.13, "Vzz_axis": "along a", "isotope": "197Au", "quadrupole_coupling_size_MHz": 244, "highest_NQR_line_MHz": 122}}}, "ground_state": {"method": "r²SCAN", "program": "dft", "energy_above_hull_meV_per_atom": 39, "magnetic_order": "ferromagnetic"}, "notes_on_the_results": {"notes": ["By Löwdin's projections in the DFT code, Au's d orbitals hold 9.59 electrons, and dxy + dx²−y² − (dxz + dyz)/2 − dz² is +0.02, with z along the axis of Vzz. These counts move charge from anions to cations, so they compare only between sites with like neighbours, and to about 0.03 electron. A positive imbalance makes Vzz more positive, but uneven p orbitals, which aren't counted, often outweigh it.", "The gradient at Pt is what is left of large parts that cancel.", "The gradient at Au is less sure than the known error says. Those of linear gold(I) were 11 to 38% too small, and those of square-planar gold(III) up to 1.9 mm/s off, most of all where the measured one is near zero.", "At Sc1, Sc2 and Pt, a coarser mesh of k-points may change the gradient by up to a quarter, or by 0.04 × 10²¹ V/m² where it is small.", "The remaining notes are on the crystal's structure and ground state.", "DFT often gives a metal weak moments that the real one lacks, so this one's may not be real."]}, "run_times": {"this_property": ["r²SCAN single point with electric field gradients (18 atoms, 640 k-points, spin-polarised): 5.2 min on 16 vCPUs (Intel Xeon).", "r²SCAN single point with electric field gradients on a coarser k-mesh as a check (18 atoms, 300 k-points, spin-polarised): 3.1 min on 16 vCPUs (Intel Xeon).", "r²SCAN single point (18 atoms, 300 k-points, spin-polarised): 1.9 min on 16 vCPUs (Intel Xeon).", "Together these used 2.7 vCPU-hours."]}}